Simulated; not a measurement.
{"formula": "SrCaSn2S4", "space_group": "P2/m", "property": "refractive index and optical absorption", "method": {"name": "r²SCAN+rVV10 by independent particles, moved to HSE06's gap, without excitons, local fields, phonons or spin–orbit coupling", "program": "dft", "known_error": "In our tests on 54 crystals with direct gaps over 1.2 eV, it missed the refractive index measured below the gap by 3% on average, while Abbe numbers were about a quarter too high, and absorption near the edge was often only half the measured."}, "notes": ["The onsets share the error of HSE06's gap. In our tests on 150 semiconductors to which it gave 1 to 4 eV, HSE06 missed the measured gap by 0.3 eV on average, and was up to about 1 eV too narrow in ionic ones.", "Coordinates of k are in the reciprocal axes of the conventional cell.", "The remaining notes are on the crystal's structure and ground state.", "The gap in r²SCAN+rVV10 is typically 20 to 30% too narrow, by our tests."], "caution": "Some of these results are doubtful; see the notes after them.", "structure": {"cell": {"a": 7.148, "b": 4.126, "c": 7.2, "beta": 109.29}, "sites": [["Sr", "1a", 0, 0, 0], ["Ca", "1e", 0.5, 0.5, 0], ["Sn", "1f", 0, 0.5, 0.5], ["Sn", "1g", 0.5, 0, 0.5], ["S", "2m", 0.259, 0, 0.7557], ["S", "2n", 0.257, 0.5, 0.2484]], "relaxed_in": "r²SCAN+rVV10", "starting_structure": "a calculated one from the Alexandria database"}, "values": {"refractive_index_at_long_wavelengths": 2.77, "electronic_permittivity": 7.69, "refractive_index_at_589_nm": 3.08, "refractive_index_at_589_nm_by_polarisation": {"nearly perpendicular to the ab plane": 3.06, "along b": 3.09, "at 3° from a": 3.1}, "birefringence_at_long_wavelengths": 0.014, "birefringence_at_589_nm": 0.039, "abbe_number": null, "onset_of_direct_absorption_at_1_per_μm_eV": 2.28, "onset_above_band_gap_eV": 0.52, "onset_of_direct_absorption_at_10_per_μm_eV": 3.08, "direct_absorption_at_589_nm_per_μm": 0.61, "efficiency_of_an_ideal_solar_cell_0.5_μm_thick_by_direct_absorption_percent": 16.5}, "ground_state": {"method": "r²SCAN+rVV10", "program": "dft", "energy_above_hull_meV_per_atom": 105, "magnetic_order": "none"}, "notes_on_the_results": {"notes": ["Every transition is moved up by 0.33 eV, which makes the least direct gap 1.76 eV, as in HSE06. That is also its band gap.", "The transition across r²SCAN+rVV10's least direct gap, at the zone-boundary point k = (0, 0, 0.5), is weak: its Kane energy 2|p|²/m is 0.70 eV, as a mean over polarisations. The first transition at that point whose mean Kane energy is 1 eV or more lies 1.17 eV higher.", "Direct absorption that is under 1 per μm, but can still matter in a thick piece, begins at the least direct gap of 1.76 eV.", "Some polarisation reaches 1 per μm at 1.93 eV, and at 2.44 eV all of them do, a spread of 0.51 eV. The first polarisation lies perpendicular to the ab plane and the last along b, 90° apart.", "Up to 9 eV, the mean ε₂, smoothed by 0.1 eV, has a peak of 18 at 4.9 eV.", "Light of 589 nm lies above the direct gap, so the index there is the real part of a complex one, which we haven't tested and which can change fast with the wavelength. The mean index rises by 0.2980 from 656 to 486 nm, for an Abbe number of 7.0, which doesn't count, since the crystal absorbs at or near those wavelengths.", "Sunlight (AM1.5G) offers 20.8 mA/cm² above the band gap of 1.76 eV, of which a film 500 nm thick on a mirror, with no reflection at its front, absorbs 12.4. With only the radiative loss of a perfect absorber with that gap, a film's efficiency would be 16.5%."]}, "run_times": {"this_property": ["HSE06 single point with band energies (8 atoms, 80 k-points, bands at 6 k-points): 26 s on 16 vCPUs (AMD EPYC).", "r²SCAN+rVV10 single point with independent-particle optics, 2 runs (8 atoms, 80 k-points): 21 s (1 k-point for the optics, 23 empty bands) and 3.3 min (47 empty bands, k·p interpolation between the k-points) on 4 vCPUs (AMD EPYC).", "Together these used 22 vCPU-minutes."]}}